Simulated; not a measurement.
{"formula": "U3Co3Sb4", "space_group": "I-43d", "property": "magnetic ground state among collinear orders", "method": {"name": "r²SCAN", "program": "dft", "known_error": "On compounds of Ce, Yb and the actinides in our tests, it told rightly whether a magnet has a net moment or is an antiferromagnet in 29 of 41, and gave moments to 30 of 43 that have no magnetic order. Its competing phases and elements may have used any of our builds. Put on one zero, their energies agreed within 0.13 meV per atom in nine of ten, but about one magnetic run in fifty ended in another state."}, "notes": ["The moments are spins alone, and a site's is that within a sphere whose radius is about 0.4 of its atom's shortest bond.", "The values with spin–orbit coupling rest on a further run, with no atom moved and the spins started along c. All the others leave it out. A small change in an actinide's spin doesn't show that the coupling matters little.", "The polarisation is averaged over about 0.1 eV.", "A partly filled 5f shell has several states in r²SCAN, and a calculation can end in one that is up to 0.1 eV per atom above the lowest, with another gap and another ranking of the magnetic orders. In our tests, r²SCAN's volumes for metals with moments on uranium ran from 4% too small to 7% too large.", "The moments on uranium are the spins alone, without the orbital moment, which opposes the spin and is usually as large or larger. The real moments on uranium, and their order, may be quite different, and in many such metals they vanish.", "r²SCAN can give a metal moments that are too large, or that the real one lacks, and can choose the wrong order."], "caution": "Some of these results are doubtful; see the notes after them.", "structure": {"cell": {"a": 9.381}, "sites": [["U", "12a", 0.375, 0, 0.25], ["Co", "12b", 0.875, 0, 0.25], ["Sb", "16c", 0.0807, 0.0807, 0.0807]], "relaxed_in": "r²SCAN", "starting_structure": "a calculated one from the Materials Project"}, "values": {"magnetic_order": "ferrimagnetic", "kind_of_order_is_decided_in_this_method": true, "net_moment_μB_per_formula_unit": 3.0, "magnetisation_T": 0.17, "site_moments_μB": {"U": 2.01, "Co": -1.3, "Sb": -0.08}, "spin_polarisation_at_fermi_level_percent": 100, "whole_band_gap_of_the_insulating_spin_eV": 0.91, "with_spin_orbit": {"sizes_of_spin_moments_μB": {"U": 1.85, "Co": 1.23}, "net_spin_moment_μB_per_formula_unit": 2.75}, "without_it_on_the_same_k_points": {"sizes_of_spin_moments_μB": {"U": 2.01, "Co": 1.3}, "net_spin_moment_μB_per_formula_unit": 3.0}, "list_of_orders": [{"order": "the ground state's order (spins opposed in all of the Co–U pairs at 2.87 Å, all at 4.69 Å and none of the U–U pairs at 5.24 Å)", "energy_meV_per_magnetic_atom": -2.7}, {"order": "spins opposed in 5/6 of the Co–U pairs at 2.87 Å, 5/6 at 4.69 Å and 1/3 of the U–U pairs at 5.24 Å", "energy_meV_per_magnetic_atom": 26}, {"order": "spins opposed in 2/3 of the Co–U pairs at 2.87 Å, none at 4.69 Å and none of the U–U pairs at 5.24 Å (0.8 to 1.1 μB on Co)", "energy_meV_per_magnetic_atom": 42}]}, "ground_state": {"method": "r²SCAN", "program": "dft", "energy_above_hull_meV_per_atom": 0}, "notes_on_the_results": {"notes": ["By their coarse meshes of k-points, the list's energies can be several meV off.", "Spins are opposed in all of the Co–U pairs at 2.87 Å.", "This is the lowest state found from 24 collinear starts. The list's distances and energies, per U or Co atom, are from rougher runs with fewer k-points, on the structure relaxed from parallel spins. The differences below zero are too small for those runs to tell, and the lowest had no final run. Some spins of a parallel start turned over by themselves, so there is no relaxed parallel state to compare with. The list leaves out further states, from +42 up.", "It is a half-metal, with its gap in the minority spin. DFT can miss strong correlation in the 5f bands of uranium, so the real states at the Fermi level may be quite different.", "Spin–orbit coupling takes the ground state's density of states at the Fermi level from 0.37 to 0.53 per eV per atom. So large a change may come from a sharp peak, and is then unreliable."]}}